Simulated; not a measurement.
{"series": "on α-cristobalite SiO₂(101) with 4.9 single silanols per nm²: a precursor of P binds at O–H and loses Cl as HCl", "what_changes": "the rest of the precursor", "about": "These values are gathered from the members' own records, and the series may have further members that aren't given here. A pair of members is compared in the methods that have both. The methods disagree on it if two put it in opposite orders, each by more than any stated margin, and it's otherwise too close to tell if one is within that margin. Signs are counted likewise. A percentage is null where the mean size is within the margin. Agreement between methods doesn't show that they're right.", "quantities": [{"quantity": "the barrier from the lowest earlier minimum on the surface to the saddle, in eV", "methods_and_checks": ["Plane-wave PAW DFT on slabs in VASP 6.6.1, with no zero-point terms. A learned potential proposed the structures, r²SCAN+rVV10 converged them, and any other method is a single point on those. This sort of step missed our check against measurements. Against 4 measured apparent activation energies, of silanes with silica's OH and of water with Al–CH₃, with zero-point terms added, r²SCAN+rVV10 was off by 0.27 eV on average (31% of their mean size), and too low in 2. On the same structures the error was 0.26 eV (30%) in HSE06-D3(BJ), 0.28 eV (33%) in rev-vdW-DF2, 0.48 eV (56%) in RPBE. Of 5 differences over 0.3 eV between those cases, r²SCAN+rVV10 had the right sign in 3, and was off by 0.45 eV (55%) on average. One reference was measured in supercritical CO₂, and one is our slope through two measured rates. No barrier of a metal precursor, or on a nitride, was checked. As a rough test of energies, one molecule's ligand exchanges in r²SCAN+rVV10 released this share of a whole cycle's measured heat, which includes the film's condensation: 72% for Al₂O₃. These checks, and any counts of repeated searches, are from calculations in our DFT code, another code. On our DFT code's structures for 81 cases, VASP's barriers and energies differed from that code's by a mean 0.016 eV in r²SCAN+rVV10 (1.4% of their mean size), by 0.009 eV or less in HSE06-D3(BJ) and RPBE (under 1%), and by 0.031 eV in rev-vdW-DF2 (3%). In the 38 quickest of 64 cases that were repeated whole, r²SCAN+rVV10's values differed by a median 0.013 eV (1%). But three of those searches ended with another path or site, and had values up to fourfold, or 1.5 eV, apart. RPBE has no dispersion term, so can put a state that dispersion binds, as it does a large adsorbed molecule, far too high. The methods' agreement is therefore also counted without it. A value “on a cluster” is a hybrid's on the slab, corrected to the named method on a cluster that is cut from it, and so isn't independent of that hybrid's."], "members": [{"member": "PCl₃", "r²SCAN+rVV10": 1.19, "CCSD(T) on a cluster": 1.38, "HSE06-D3(BJ)": 1.24, "rev-vdW-DF2": 1.16, "RPBE": 1.37, "ωB97M-V on a cluster": 1.24}, {"member": "POCl₃", "r²SCAN+rVV10": 1.57, "CCSD(T) on a cluster": 1.74, "HSE06-D3(BJ)": 1.61, "rev-vdW-DF2": 1.5, "RPBE": 1.95, "ωB97M-V on a cluster": 1.66}], "agreement": {"margin": 0.03, "all methods but CCSD(T) on a cluster and RPBE and ωB97M-V on a cluster": {"on_each_member's_sign": {"agree": 2, "disagree": 0}, "on_each_pair's_order": {"agree": 1, "disagree": 0}}, "all methods": {"on_each_member's_sign": {"agree": 2, "disagree": 0}, "on_each_pair's_order": {"agree": 1, "disagree": 0}}, "HSE06-D3(BJ) against r²SCAN+rVV10": {"on_each_member's_sign": {"agree": 2, "disagree": 0}, "on_each_pair's_order": {"agree": 1, "disagree": 0}, "mean_difference": 0.045, "mean_absolute_difference_as_percent_of_the_mean_size": 3.3, "mean_absolute_difference_in_changes_between_members_as_percent_of_their_mean_size": 2.6}, "rev-vdW-DF2 against r²SCAN+rVV10": {"on_each_member's_sign": {"agree": 2, "disagree": 0}, "on_each_pair's_order": {"agree": 1, "disagree": 0}, "mean_difference": -0.05, "mean_absolute_difference_as_percent_of_the_mean_size": 3.6, "mean_absolute_difference_in_changes_between_members_as_percent_of_their_mean_size": 10.5}, "CCSD(T) on a cluster against r²SCAN+rVV10": {"on_each_member's_sign": {"agree": 2, "disagree": 0}, "on_each_pair's_order": {"agree": 1, "disagree": 0}, "mean_difference": 0.18, "mean_absolute_difference_as_percent_of_the_mean_size": 13.0, "mean_absolute_difference_in_changes_between_members_as_percent_of_their_mean_size": 5.3}, "RPBE against r²SCAN+rVV10": {"on_each_member's_sign": {"agree": 2, "disagree": 0}, "on_each_pair's_order": {"agree": 1, "disagree": 0}, "mean_difference": 0.28, "mean_absolute_difference_as_percent_of_the_mean_size": 20.3, "mean_absolute_difference_in_changes_between_members_as_percent_of_their_mean_size": 52.6}, "ωB97M-V on a cluster against r²SCAN+rVV10": {"on_each_member's_sign": {"agree": 2, "disagree": 0}, "on_each_pair's_order": {"agree": 1, "disagree": 0}, "mean_difference": 0.07, "mean_absolute_difference_as_percent_of_the_mean_size": 5.1, "mean_absolute_difference_in_changes_between_members_as_percent_of_their_mean_size": 10.5}}}, {"quantity": "the largest rise on the whole way from the reactants to the products, any desorption included, in eV", "methods_and_checks": ["Plane-wave PAW DFT on slabs in VASP 6.6.1, with no zero-point terms. A learned potential proposed the structures, r²SCAN+rVV10 converged them, and any other method is a single point on those. This sort of step missed our check against measurements. Against 4 measured apparent activation energies, of silanes with silica's OH and of water with Al–CH₃, with zero-point terms added, r²SCAN+rVV10 was off by 0.27 eV on average (31% of their mean size), and too low in 2. On the same structures the error was 0.26 eV (30%) in HSE06-D3(BJ), 0.28 eV (33%) in rev-vdW-DF2, 0.48 eV (56%) in RPBE. Of 5 differences over 0.3 eV between those cases, r²SCAN+rVV10 had the right sign in 3, and was off by 0.45 eV (55%) on average. One reference was measured in supercritical CO₂, and one is our slope through two measured rates. No barrier of a metal precursor, or on a nitride, was checked. As a rough test of energies, one molecule's ligand exchanges in r²SCAN+rVV10 released this share of a whole cycle's measured heat, which includes the film's condensation: 72% for Al₂O₃. These checks, and any counts of repeated searches, are from calculations in our DFT code, another code. On our DFT code's structures for 81 cases, VASP's barriers and energies differed from that code's by a mean 0.016 eV in r²SCAN+rVV10 (1.4% of their mean size), by 0.009 eV or less in HSE06-D3(BJ) and RPBE (under 1%), and by 0.031 eV in rev-vdW-DF2 (3%). In the 38 quickest of 64 cases that were repeated whole, r²SCAN+rVV10's values differed by a median 0.013 eV (1%). But three of those searches ended with another path or site, and had values up to fourfold, or 1.5 eV, apart. RPBE has no dispersion term, so can put a state that dispersion binds, as it does a large adsorbed molecule, far too high. The methods' agreement is therefore also counted without it. A value “on a cluster” is a hybrid's on the slab, corrected to the named method on a cluster that is cut from it, and so isn't independent of that hybrid's."], "members": [{"member": "PCl₃", "r²SCAN+rVV10": 1.19, "CCSD(T) on a cluster": 1.38, "HSE06-D3(BJ)": 1.24, "rev-vdW-DF2": 1.16, "RPBE": 1.57, "ωB97M-V on a cluster": 1.24}, {"member": "POCl₃", "r²SCAN+rVV10": 1.57, "CCSD(T) on a cluster": 1.74, "HSE06-D3(BJ)": 1.61, "rev-vdW-DF2": 1.5, "RPBE": 1.95, "ωB97M-V on a cluster": 1.66}], "agreement": {"margin": 0.03, "all methods but CCSD(T) on a cluster and RPBE and ωB97M-V on a cluster": {"on_each_member's_sign": {"agree": 2, "disagree": 0}, "on_each_pair's_order": {"agree": 1, "disagree": 0}}, "all methods": {"on_each_member's_sign": {"agree": 2, "disagree": 0}, "on_each_pair's_order": {"agree": 1, "disagree": 0}}, "HSE06-D3(BJ) against r²SCAN+rVV10": {"on_each_member's_sign": {"agree": 2, "disagree": 0}, "on_each_pair's_order": {"agree": 1, "disagree": 0}, "mean_difference": 0.045, "mean_absolute_difference_as_percent_of_the_mean_size": 3.3, "mean_absolute_difference_in_changes_between_members_as_percent_of_their_mean_size": 2.6}, "rev-vdW-DF2 against r²SCAN+rVV10": {"on_each_member's_sign": {"agree": 2, "disagree": 0}, "on_each_pair's_order": {"agree": 1, "disagree": 0}, "mean_difference": -0.05, "mean_absolute_difference_as_percent_of_the_mean_size": 3.6, "mean_absolute_difference_in_changes_between_members_as_percent_of_their_mean_size": 10.5}, "CCSD(T) on a cluster against r²SCAN+rVV10": {"on_each_member's_sign": {"agree": 2, "disagree": 0}, "on_each_pair's_order": {"agree": 1, "disagree": 0}, "mean_difference": 0.18, "mean_absolute_difference_as_percent_of_the_mean_size": 13.0, "mean_absolute_difference_in_changes_between_members_as_percent_of_their_mean_size": 5.3}, "RPBE against r²SCAN+rVV10": {"on_each_member's_sign": {"agree": 2, "disagree": 0}, "on_each_pair's_order": {"agree": 1, "disagree": 0}, "mean_difference": 0.38, "mean_absolute_difference_as_percent_of_the_mean_size": 27.5, "mean_absolute_difference_in_changes_between_members_as_percent_of_their_mean_size": 0.0}, "ωB97M-V on a cluster against r²SCAN+rVV10": {"on_each_member's_sign": {"agree": 2, "disagree": 0}, "on_each_pair's_order": {"agree": 1, "disagree": 0}, "mean_difference": 0.07, "mean_absolute_difference_as_percent_of_the_mean_size": 5.1, "mean_absolute_difference_in_changes_between_members_as_percent_of_their_mean_size": 10.5}}}, {"quantity": "the saddle's energy from the gas, in eV", "methods_and_checks": ["Plane-wave PAW DFT on slabs in VASP 6.6.1, with no zero-point terms. A learned potential proposed the structures, r²SCAN+rVV10 converged them, and any other method is a single point on those. This sort of step missed our check against measurements. Against 4 measured apparent activation energies, of silanes with silica's OH and of water with Al–CH₃, with zero-point terms added, r²SCAN+rVV10 was off by 0.27 eV on average (31% of their mean size), and too low in 2. On the same structures the error was 0.26 eV (30%) in HSE06-D3(BJ), 0.28 eV (33%) in rev-vdW-DF2, 0.48 eV (56%) in RPBE. Of 5 differences over 0.3 eV between those cases, r²SCAN+rVV10 had the right sign in 3, and was off by 0.45 eV (55%) on average. One reference was measured in supercritical CO₂, and one is our slope through two measured rates. No barrier of a metal precursor, or on a nitride, was checked. As a rough test of energies, one molecule's ligand exchanges in r²SCAN+rVV10 released this share of a whole cycle's measured heat, which includes the film's condensation: 72% for Al₂O₃. These checks, and any counts of repeated searches, are from calculations in our DFT code, another code. On our DFT code's structures for 81 cases, VASP's barriers and energies differed from that code's by a mean 0.016 eV in r²SCAN+rVV10 (1.4% of their mean size), by 0.009 eV or less in HSE06-D3(BJ) and RPBE (under 1%), and by 0.031 eV in rev-vdW-DF2 (3%). In the 38 quickest of 64 cases that were repeated whole, r²SCAN+rVV10's values differed by a median 0.013 eV (1%). But three of those searches ended with another path or site, and had values up to fourfold, or 1.5 eV, apart. RPBE has no dispersion term, so can put a state that dispersion binds, as it does a large adsorbed molecule, far too high. The methods' agreement is therefore also counted without it. A value “on a cluster” is a hybrid's on the slab, corrected to the named method on a cluster that is cut from it, and so isn't independent of that hybrid's."], "members": [{"member": "PCl₃", "r²SCAN+rVV10": 0.73, "CCSD(T) on a cluster": 0.86, "HSE06-D3(BJ)": 0.7, "rev-vdW-DF2": 0.73, "RPBE": 1.57, "ωB97M-V on a cluster": 0.71}, {"member": "POCl₃", "r²SCAN+rVV10": 0.89, "CCSD(T) on a cluster": 1.01, "HSE06-D3(BJ)": 0.86, "rev-vdW-DF2": 0.9, "RPBE": 1.92, "ωB97M-V on a cluster": 0.92}], "agreement": {"margin": 0.03, "all methods but CCSD(T) on a cluster and RPBE and ωB97M-V on a cluster": {"on_each_member's_sign": {"agree": 2, "disagree": 0}, "on_each_pair's_order": {"agree": 1, "disagree": 0}}, "all methods": {"on_each_member's_sign": {"agree": 2, "disagree": 0}, "on_each_pair's_order": {"agree": 1, "disagree": 0}}, "HSE06-D3(BJ) against r²SCAN+rVV10": {"on_each_member's_sign": {"agree": 2, "disagree": 0}, "on_each_pair's_order": {"agree": 1, "disagree": 0}, "mean_difference": -0.03, "mean_absolute_difference_as_percent_of_the_mean_size": 3.7, "mean_absolute_difference_in_changes_between_members_as_percent_of_their_mean_size": 0.0}, "rev-vdW-DF2 against r²SCAN+rVV10": {"on_each_member's_sign": {"agree": 2, "disagree": 0}, "on_each_pair's_order": {"agree": 1, "disagree": 0}, "mean_difference": 0.005, "mean_absolute_difference_as_percent_of_the_mean_size": 0.6, "mean_absolute_difference_in_changes_between_members_as_percent_of_their_mean_size": 6.3}, "CCSD(T) on a cluster against r²SCAN+rVV10": {"on_each_member's_sign": {"agree": 2, "disagree": 0}, "on_each_pair's_order": {"agree": 1, "disagree": 0}, "mean_difference": 0.125, "mean_absolute_difference_as_percent_of_the_mean_size": 15.4, "mean_absolute_difference_in_changes_between_members_as_percent_of_their_mean_size": 6.3}, "RPBE against r²SCAN+rVV10": {"on_each_member's_sign": {"agree": 2, "disagree": 0}, "on_each_pair's_order": {"agree": 1, "disagree": 0}, "mean_difference": 0.935, "mean_absolute_difference_as_percent_of_the_mean_size": 115.4, "mean_absolute_difference_in_changes_between_members_as_percent_of_their_mean_size": 118.7}, "ωB97M-V on a cluster against r²SCAN+rVV10": {"on_each_member's_sign": {"agree": 2, "disagree": 0}, "on_each_pair's_order": {"agree": 1, "disagree": 0}, "mean_difference": 0.005, "mean_absolute_difference_as_percent_of_the_mean_size": 3.1, "mean_absolute_difference_in_changes_between_members_as_percent_of_their_mean_size": 31.3}}}, {"quantity": "the adsorption energy, in eV", "methods_and_checks": ["Plane-wave PAW DFT on slabs in VASP 6.6.1, with no zero-point terms. A learned potential proposed the structures, r²SCAN+rVV10 converged them, and any other method is a single point on those. This sort of step missed our check against measurements. Against 4 measured apparent activation energies, of silanes with silica's OH and of water with Al–CH₃, with zero-point terms added, r²SCAN+rVV10 was off by 0.27 eV on average (31% of their mean size), and too low in 2. On the same structures the error was 0.26 eV (30%) in HSE06-D3(BJ), 0.28 eV (33%) in rev-vdW-DF2, 0.48 eV (56%) in RPBE. Of 5 differences over 0.3 eV between those cases, r²SCAN+rVV10 had the right sign in 3, and was off by 0.45 eV (55%) on average. One reference was measured in supercritical CO₂, and one is our slope through two measured rates. No barrier of a metal precursor, or on a nitride, was checked. As a rough test of energies, one molecule's ligand exchanges in r²SCAN+rVV10 released this share of a whole cycle's measured heat, which includes the film's condensation: 72% for Al₂O₃. These checks, and any counts of repeated searches, are from calculations in our DFT code, another code. On our DFT code's structures for 81 cases, VASP's barriers and energies differed from that code's by a mean 0.016 eV in r²SCAN+rVV10 (1.4% of their mean size), by 0.009 eV or less in HSE06-D3(BJ) and RPBE (under 1%), and by 0.031 eV in rev-vdW-DF2 (3%). In the 38 quickest of 64 cases that were repeated whole, r²SCAN+rVV10's values differed by a median 0.013 eV (1%). But three of those searches ended with another path or site, and had values up to fourfold, or 1.5 eV, apart. RPBE has no dispersion term, so can put a state that dispersion binds, as it does a large adsorbed molecule, far too high. The methods' agreement is therefore also counted without it. A value “on a cluster” is a hybrid's on the slab, corrected to the named method on a cluster that is cut from it, and so isn't independent of that hybrid's."], "members": [{"member": "PCl₃", "r²SCAN+rVV10": -0.46, "CCSD(T) on a cluster": -0.52, "HSE06-D3(BJ)": -0.54, "rev-vdW-DF2": -0.43, "RPBE": 0.2, "ωB97M-V on a cluster": -0.53}, {"member": "POCl₃", "r²SCAN+rVV10": -0.68, "CCSD(T) on a cluster": -0.73, "HSE06-D3(BJ)": -0.74, "rev-vdW-DF2": -0.6, "RPBE": -0.03, "ωB97M-V on a cluster": -0.74}], "agreement": {"margin": 0.03, "all methods but CCSD(T) on a cluster and RPBE and ωB97M-V on a cluster": {"on_each_member's_sign": {"agree": 2, "disagree": 0}, "on_each_pair's_order": {"agree": 1, "disagree": 0}}, "all methods": {"on_each_member's_sign": {"agree": 0, "disagree": 1, "too_close_to_tell": 1}, "on_each_pair's_order": {"agree": 1, "disagree": 0}}, "HSE06-D3(BJ) against r²SCAN+rVV10": {"on_each_member's_sign": {"agree": 2, "disagree": 0}, "on_each_pair's_order": {"agree": 1, "disagree": 0}, "mean_difference": -0.07, "mean_absolute_difference_as_percent_of_the_mean_size": 12.3, "mean_absolute_difference_in_changes_between_members_as_percent_of_their_mean_size": 9.1}, "rev-vdW-DF2 against r²SCAN+rVV10": {"on_each_member's_sign": {"agree": 2, "disagree": 0}, "on_each_pair's_order": {"agree": 1, "disagree": 0}, "mean_difference": 0.055, "mean_absolute_difference_as_percent_of_the_mean_size": 9.6, "mean_absolute_difference_in_changes_between_members_as_percent_of_their_mean_size": 22.7}, "CCSD(T) on a cluster against r²SCAN+rVV10": {"on_each_member's_sign": {"agree": 2, "disagree": 0}, "on_each_pair's_order": {"agree": 1, "disagree": 0}, "mean_difference": -0.055, "mean_absolute_difference_as_percent_of_the_mean_size": 9.6, "mean_absolute_difference_in_changes_between_members_as_percent_of_their_mean_size": 4.5}, "RPBE against r²SCAN+rVV10": {"on_each_member's_sign": {"agree": 0, "disagree": 1, "too_close_to_tell": 1}, "on_each_pair's_order": {"agree": 1, "disagree": 0}, "mean_difference": 0.655, "mean_absolute_difference_as_percent_of_the_mean_size": 114.9, "mean_absolute_difference_in_changes_between_members_as_percent_of_their_mean_size": 4.5}, "ωB97M-V on a cluster against r²SCAN+rVV10": {"on_each_member's_sign": {"agree": 2, "disagree": 0}, "on_each_pair's_order": {"agree": 1, "disagree": 0}, "mean_difference": -0.065, "mean_absolute_difference_as_percent_of_the_mean_size": 11.4, "mean_absolute_difference_in_changes_between_members_as_percent_of_their_mean_size": 4.5}}}, {"quantity": "the reaction energy, in eV", "methods_and_checks": ["Plane-wave PAW DFT on slabs in VASP 6.6.1, with no zero-point terms. A learned potential proposed the structures, r²SCAN+rVV10 converged them, and any other method is a single point on those. This sort of step missed our check against measurements. Against 4 measured apparent activation energies, of silanes with silica's OH and of water with Al–CH₃, with zero-point terms added, r²SCAN+rVV10 was off by 0.27 eV on average (31% of their mean size), and too low in 2. On the same structures the error was 0.26 eV (30%) in HSE06-D3(BJ), 0.28 eV (33%) in rev-vdW-DF2, 0.48 eV (56%) in RPBE. Of 5 differences over 0.3 eV between those cases, r²SCAN+rVV10 had the right sign in 3, and was off by 0.45 eV (55%) on average. One reference was measured in supercritical CO₂, and one is our slope through two measured rates. No barrier of a metal precursor, or on a nitride, was checked. As a rough test of energies, one molecule's ligand exchanges in r²SCAN+rVV10 released this share of a whole cycle's measured heat, which includes the film's condensation: 72% for Al₂O₃. These checks, and any counts of repeated searches, are from calculations in our DFT code, another code. On our DFT code's structures for 81 cases, VASP's barriers and energies differed from that code's by a mean 0.016 eV in r²SCAN+rVV10 (1.4% of their mean size), by 0.009 eV or less in HSE06-D3(BJ) and RPBE (under 1%), and by 0.031 eV in rev-vdW-DF2 (3%). In the 38 quickest of 64 cases that were repeated whole, r²SCAN+rVV10's values differed by a median 0.013 eV (1%). But three of those searches ended with another path or site, and had values up to fourfold, or 1.5 eV, apart. RPBE has no dispersion term, so can put a state that dispersion binds, as it does a large adsorbed molecule, far too high. The methods' agreement is therefore also counted without it. A value “on a cluster” is a hybrid's on the slab, corrected to the named method on a cluster that is cut from it, and so isn't independent of that hybrid's."], "members": [{"member": "PCl₃", "r²SCAN+rVV10": -0.32, "HSE06-D3(BJ)": -0.41, "rev-vdW-DF2": -0.25, "RPBE": 0.09}, {"member": "POCl₃", "r²SCAN+rVV10": -0.88, "CCSD(T) on a cluster": -1.1, "HSE06-D3(BJ)": -0.99, "rev-vdW-DF2": -0.74, "RPBE": -0.35, "ωB97M-V on a cluster": -1.06}], "agreement": {"margin": 0.03, "all methods but RPBE and CCSD(T) on a cluster and ωB97M-V on a cluster": {"on_each_member's_sign": {"agree": 2, "disagree": 0}, "on_each_pair's_order": {"agree": 1, "disagree": 0}}, "all methods": {"on_each_member's_sign": {"agree": 1, "disagree": 1}, "on_each_pair's_order": {"agree": 1, "disagree": 0}}, "HSE06-D3(BJ) against r²SCAN+rVV10": {"on_each_member's_sign": {"agree": 2, "disagree": 0}, "on_each_pair's_order": {"agree": 1, "disagree": 0}, "mean_difference": -0.1, "mean_absolute_difference_as_percent_of_the_mean_size": 16.7, "mean_absolute_difference_in_changes_between_members_as_percent_of_their_mean_size": 3.6}, "rev-vdW-DF2 against r²SCAN+rVV10": {"on_each_member's_sign": {"agree": 2, "disagree": 0}, "on_each_pair's_order": {"agree": 1, "disagree": 0}, "mean_difference": 0.105, "mean_absolute_difference_as_percent_of_the_mean_size": 17.5, "mean_absolute_difference_in_changes_between_members_as_percent_of_their_mean_size": 12.5}, "RPBE against r²SCAN+rVV10": {"on_each_member's_sign": {"agree": 1, "disagree": 1}, "on_each_pair's_order": {"agree": 1, "disagree": 0}, "mean_difference": 0.47, "mean_absolute_difference_as_percent_of_the_mean_size": 78.3, "mean_absolute_difference_in_changes_between_members_as_percent_of_their_mean_size": 21.4}}}]}